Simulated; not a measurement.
{"formula": "LiMgInF6", "space_group": "P4_2nm", "property": "electric field gradients and quadrupole couplings", "method": {"name": "r²SCAN", "program": "dft", "known_error": "In our tests on 74 crystals, 83 quadrupole couplings of various elements lay typically 10% from the measured ones, and within 25% four times in five, though small ones can be far off."}, "notes": ["The gradients are for atoms at rest. Vzz is the tensor's principal value of largest size. A coupling is the size of eQVzz/h, for the isotope's tabulated quadrupole moment Q (Stone, IAEA, INDC(NDS)-0833, 2021). A site's number counts its element's sites in the structure's order.", "Spin–orbit coupling is left out, which can move the gradients at and beside In. In our tests it moved some heavy elements' by next to nothing, and Bi's in Bi₂Se₃ by over half.", "The remaining notes are on the crystal's structure and ground state.", "The gap of a halide in r²SCAN is typically 25 to 35% too narrow, by our tests."], "caution": "Some of these results are doubtful; see the notes after them.", "values": {"sites": {"Li": {"Vzz_1e21_V_per_m2": -0.046, "asymmetry": 0.31, "isotope": "7Li", "quadrupole_coupling_size_MHz": 0.044, "highest_NQR_line_MHz": 0.022}, "Mg": {"Vzz_1e21_V_per_m2": 0.61, "asymmetry": 0.4, "isotope": "25Mg", "quadrupole_coupling_size_MHz": 2.93, "highest_NQR_line_MHz": 0.853}, "In": {"Vzz_1e21_V_per_m2": 4.86, "asymmetry": 0.75, "Vzz_axis": "at right angles to c", "isotope": "115In", "quadrupole_coupling_size_MHz": 90.7, "highest_NQR_line_MHz": 14.4}, "F1": {"Vzz_1e21_V_per_m2": 7.36, "asymmetry": 0.53}, "F2": {"Vzz_1e21_V_per_m2": 6.83, "asymmetry": 0.92}, "F3": {"Vzz_1e21_V_per_m2": 7.65, "asymmetry": 0.66}}}, "structure": {"cell": {"a": 4.741, "c": 9.365}, "sites": [["Li", "2a", 0, 0, 0], ["Mg", "2a", 0, 0, 0.3309], ["In", "2a", 0, 0, 0.6661], ["F", "4c", 0.1906, 0.1906, 0.1693], ["F", "4c", 0.1963, 0.1963, 0.4927], ["F", "4c", 0.2041, 0.2041, 0.8331]], "relaxed_in": "r²SCAN", "starting_structure": "a calculated one from the Alexandria database"}, "ground_state": {"method": "r²SCAN", "program": "dft", "energy_above_hull_meV_per_atom": 11, "magnetic_order": "none"}, "notes_on_the_results": {"notes": ["By Löwdin's projections, In's p orbital along the axis of Vzz holds 0.31 electrons, and the two across it 0.34 each on average. These counts move charge from anions to cations, so they compare only between sites with like neighbours, and to about 0.03 electron. In our tests an imbalance of under 0.2 electron followed the gradient poorly.", "Where the asymmetry is near 1, Vzz's sign and axis say little.", "The remaining notes are on the crystal's structure and ground state.", "The crystal lies 11 meV per atom above another structure of this formula, one from our own calculations in space group P312."]}, "run_times": {"this_property": ["r²SCAN single point with electric field gradients (18 atoms, 192 k-points): 28 s on 4 vCPUs (Intel Xeon).", "r²SCAN single point (18 atoms, 192 k-points): 56 s on 4 vCPUs (Intel Xeon).", "Together these used 5.6 vCPU-minutes."]}}